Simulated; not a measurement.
{"fragment": "Hdmpd", "formula": "C7H12", "abbreviations": {"Hdmpd": "2,4-dimethyl-1,3-pentadiene, C7H12"}, "face": "Ru(0001)", "about": "Part of a network of reactions for the thermal atomic layer deposition of Ru on itself. The slab was cut from the crystal at rev-vdW-DF2's lattice (a = 2.711, c = 4.276 Å), and is 6.4 Å thick, with its lowest 50% of atoms held. In rev-vdW-DF2's tests of this slab with Cl, CO and an adatom, a finer k-mesh than the energies' moved an energy of adsorption by up to 0.01 eV (0.5%), a wider cell (where the site was the same) by 0.01 eV (0.6%), and more held layers by 0.07 eV (3.3%), where the percentages are of those energies' mean size.", "method": "Plane-wave PAW DFT. rev-vdW-DF2 made the structures and vibrations, from starts that learned potentials proposed, and r²SCAN+rVV10, optB88-vdW and RPBE are single points on those structures. optB88-vdW is close kin to rev-vdW-DF2, so their agreement shows little, and RPBE has no dispersion, so it binds large fragments too weakly. A star marks what is adsorbed. Each fragment is alone in its cell on a clean face, where a film that grows is crowded and rough. Energies are electronic, with no zero-point energy unless they say so. The slab is Ru64, with its lowest 32 atoms held, in a cell of 1.02 nm² by 25 Å, with a dipole correction. Its k-mesh is 2×2 shifted for structures and 3×3 shifted for energies, which are extrapolated from a Gaussian smearing of 0.2 eV. Each energy had a search for lower electronic states. rev-vdW-DF2's also tested for a magnet, and the other methods have spin only where it found one. Free molecules and solids were relaxed in rev-vdW-DF2 too, in cells and meshes of their own, and each method has one cutoff for them and the slab. Atoms count as bonded within 1.22 times the sum of their covalent radii plus 0.1 Å, and hollows of different stacking aren't told apart. Wavenumbers are with the slab held still, so by the reduced mass the stretch of a bond to one of its atoms is too low, by up to about half where that atom is much the lighter.", "search": "The learned potential PET-MAD relaxed 64 starts, which were made by docking it at random sites. It then tried 32 changes to the lowest. Another learned potential relaxed 96 more starts. DFT relaxed 5 of the proposed structures.", "known_errors": ["Against 9 binding energies of H, O and small molecules on Ru, Rh and Ir, derived from measurements, the mean absolute error was 0.33 eV (29% of the mean size) in rev-vdW-DF2, 0.49 (43%) in r²SCAN+rVV10, 0.33 (29%) in optB88-vdW and 0.29 (25%) in RPBE. In rev-vdW-DF2, all of them were too strong. RPBE's error is mostly that of NH₃ and two alkanes, which it binds too weakly or not at all. In rev-vdW-DF2, 7 differences between them of over 0.2 eV (0.61 on average) were 25% off, and 100% had the right sign. So rev-vdW-DF2 missed our pass mark (0.2 eV and 25%, with differences under 50% off and 85% right in sign). Trends between faces are barely tested. No measured case had a halogen, a precursor or a large ligand, or was on Mo or a compound.", "A random 75 early fragments were searched again, about three times as hard and from another seed. In rev-vdW-DF2 that found a state over 0.1 eV lower (3% of a mean formation energy) in 6 of them, by at most 0.8 eV. The larger ones among them had had about 50 to 65 starts on PET-MAD, where later ones have 112."], "adsorption_energy_eV": {"reaction": "Hdmpd(g) → Hdmpd*", "rev-vdW-DF2": -2.53, "r²SCAN+rVV10": -3.0, "optB88-vdW": -2.33, "RPBE": -0.38, "range": "2.62 eV, 127% of their mean size (0.67 eV without RPBE)", "signs": "agree"}, "formation_energy_eV": {"reaction": "7 CH4(g) → Hdmpd* + 8 H2(g)", "rev-vdW-DF2": 3.88, "r²SCAN+rVV10": 4.21, "optB88-vdW": 4.02, "RPBE": 6.87, "range": "2.99 eV, 63% of their mean size (0.33 eV without RPBE)", "signs": "agree"}, "desorption": {"about": "Whole, by detailed balance with an ideal gas, assuming that every collision sticks with no barrier, on 15 sites a nm². It may react sooner. The adsorbate's atoms vibrate harmonically on a rigid slab, with imaginary modes and those under 50 cm⁻¹ raised to that, which understates the entropy of what is loosely bound.", "°C": [200, 300, 400], "rev-vdW-DF2_zero_point_change_on_adsorbing_eV": -0.08, "free_energy_of_adsorption_at_10_Pa_eV": {"rev-vdW-DF2": [-1.12, -0.8, -0.5], "r²SCAN+rVV10": [-1.59, -1.28, -0.97], "optB88-vdW": [-0.91, -0.6, -0.3]}, "log10_rate_constant_per_s": {"rev-vdW-DF2": [-8.0, -3.2, 0.1], "r²SCAN+rVV10": [-13.0, -7.3, -3.4], "optB88-vdW": [-5.8, -1.4, 1.6], "range": [7.2, 5.9, 5.0]}, "unbound_at_this_structure_or_too_weakly_bound_for_a_rate_in": ["RPBE"]}, "in_rev-vdW-DF2": {"bonded": "C to 2 Ru (×2); C to 1 Ru (×2)", "bonds_to_the_slab_Å": {"C1–Ru(s)": [2.25, 2.35], "C4–Ru(s)": [2.13], "C9–Ru(s)": [2.43, 2.49], "C11–Ru(s)": [2.2]}, "own_bonds_Å": {"C1–H3": 1.14, "C1–C4": 1.47, "C4–C5": 1.51, "C4–C9": 1.46, "C9–C11": 1.46, "C11–C12": 1.52, "C11–C16": 1.52}, "bader_charge_e": -0.46, "bader_charges_e": {"C1": -0.27, "C4": -0.08, "C5": 0.03, "C9": -0.17, "C11": -0.08, "C12": 0.0, "C16": 0.02}, "work_function_eV": {"clean": 5.3, "with_it": 4.14}, "d_band_centre_of_the_bonded_atoms_when_clean_eV": -1.46, "largest_move_of_a_slab_atom_Å": 0.09, "wavenumbers_cm-1": "61 91 106 170 180 190 206 240 264 286 306 318 341 394 454 472 525 565 674 730 819 907 923 965 980 988 1006 1033 1048 1059 1101 1195 1223 1245 1316 1329 1333 1355 1357 1382 1408 1414 1427 1437 1450 2516 2532 2735 2879 2883 2888 2912 2965 2978 2980 2994 3038", "poses_and_their_eV_above_it_on_the_structures_mesh": [["C to 2 Ru (×2); C to 1 Ru (×2)", 0.0], ["C to 2 Ru; H to 1 Ru; C to 1 Ru (×3)", 0.04], ["C to 2 Ru; H to 1 Ru; C to 1 Ru (×3)", 0.05], ["C to 1 Ru (×3); C to 2 Ru; H to 1 Ru", 0.19], ["C to 3 Ru; H to 1 Ru; C to 1 Ru (×3)", 0.26]], "structure_Å": "C1 0.00 0.00 1.81; H2 -0.13 -1.01 2.25; H3 -0.94 0.61 2.00; C4 1.26 0.65 2.19; C5 2.18 -0.13 3.10; H6 1.98 -1.21 2.99; H7 3.24 0.02 2.89; H8 1.99 0.15 4.16; C9 1.35 2.09 1.96; H10 0.33 2.59 1.98; C11 2.42 3.04 2.27; C12 1.94 4.39 2.76; H13 1.60 4.33 3.81; H14 1.06 4.78 2.19; H15 2.75 5.14 2.72; C16 3.68 2.62 3.02; H17 4.18 1.74 2.59; H18 4.40 3.45 2.99; H19 3.45 2.41 4.08; Ru(s) -1.43 0.52 0.03; Ru(s) 1.33 0.48 0.06; Ru(s) 2.66 2.91 0.08"}, "run_times": ["a search for a fragment's poses with the learned potential PET-MAD (83 atoms): 241 s on 16 vCPUs (AMD EPYC).", "relaxations with a learned potential, and not DFT (83 atoms): 18 s on one shared H100.", "rev-vdW-DF2 relaxation of a slab, 6 runs (64 to 83 atoms): 29 to 148 s each on 16 vCPUs (AMD EPYC).", "rev-vdW-DF2 single point on a slab, with a search for lower electronic states, 4 runs (64 to 83 atoms): 18 to 319 s each on 16 vCPUs (AMD EPYC).", "r²SCAN+rVV10 single point on a slab, with a search for lower electronic states, 2 runs (64 to 83 atoms): 115 to 141 s each on 16 vCPUs (AMD EPYC).", "optB88-vdW single point on a slab, with a search for lower electronic states, 2 runs (64 to 83 atoms): 35 to 55 s each on 16 vCPUs (AMD EPYC).", "RPBE single point on a slab, with a search for lower electronic states, 2 runs (64 to 83 atoms): 31 to 34 s each on 16 vCPUs (AMD EPYC).", "rev-vdW-DF2 force constants of an adsorbate by finite differences in the DFT code, 4 runs (83 atoms): 312 to 401 s each on 16 vCPUs (AMD EPYC)."]}